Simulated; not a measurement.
{"formula": "TbVO4", "space_group": "I4_1/amd", "property": "the elastic constants, and the bulk, shear and Young's moduli", "method": {"name": "small strains, starting from the crystal as relaxed in PBE+D3", "program": "our DFT code", "run_in": "PBE+D3", "as_run": ["Our DFT code strained the relaxed crystal, in PBE+D3."], "in_general": "The cell is strained slightly along each independent direction, its atoms are relaxed, and the elastic constants are read from the stresses, in the ground state's own method and magnetic order. The moduli are Hill's means for a dense polycrystal at 0 K. They say how a perfect crystal gives at first, and nothing of when it yields or breaks. Our DFT code, VASP or ABINIT gives the forces and stresses, and our own scripts fit the constants to them. Outside our DFT code they also relax the atoms, and they correct VASP's stress for its cutoff.", "caveats": ["Our PAW files hold the 4f electrons of Tb in the core, as those of a trivalent ion, so its 4f moments and levels are left out unless a method treats that shell by name."]}, "notes": ["Our DFT code strained the relaxed crystal, in PBE+D3."], "caution": "Some of these results are doubtful; see the notes after them.", "values": {"bulk_modulus_in_GPa": 135, "shear_modulus_in_GPa": 49, "Young's_modulus_in_GPa": 132}, "structure": {"origin_choice": 2, "cell": {"a": 7.175, "c": 6.305}, "sites": [["Tb", "4a", 0, 0.75, 0.125], ["V", "4b", 0, 0.25, 0.375], ["O", "16h", 0, 0.066, 0.2014]], "relaxed_in": "PBE+D3", "starting_structure": "a measured one from the Crystallography Open Database"}, "notes_on_the_results": {"notes": ["Elastic constants in GPa (atoms relaxed under strains of about 1%, x along a and y in the plane of a and b): C₁₁ = 247, C₁₂ = 46.9, C₁₃ = 84.5, C₃₃ = 306, C₄₄ = 45.0, C₆₆ = 15.6.", "A polycrystal, by Hill's mean: bulk modulus 135 GPa, shear modulus 49.4 GPa, Young's modulus 132 GPa, Poisson's ratio 0.34. The crystal is so anisotropic that the mean is only a rough guide, since Reuss's and Voigt's bounds put the shear modulus between 38.7 and 60.1 GPa."]}, "run_times": {"this_calculation": ["Our DFT code, PBE+D3 relaxation in a fixed cell for the elastic constants (12 atoms, 5×5×5 k-mesh, 6 steps): 13 s on 16 vCPUs (Intel Xeon).", "Our DFT code, PBE+D3 relaxation in a fixed cell for the elastic constants, 3 runs (12 atoms, 5×5×5 k-mesh): from 20 s (6 steps) to 31 s (4 steps) on 4 vCPUs, summing to 82 s.", "Together these used 8.9 vCPU-minutes."]}}